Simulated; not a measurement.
{"formula": "Ba3Sr4(BO3)3F5", "space_group": "P6_3mc", "property": "Pockels effect", "method": {"name": "r²SCAN perturbation theory for χ⁽²⁾, the Raman tensors, the Born charges and the vibrations at Γ, in a clamped cell at 0 K and at low optical frequency", "program": "The DFT code, with our own scripts for combining those by Veithen, Gonze and Ghosez's formula", "known_error": "In our tests of χ⁽²⁾, from which the electrons' part follows, on 17 crystals with gaps over 1.5 eV in r²SCAN, a main entry was typically 15% from the one measured with infrared light and at worst 3 times it, in NaNO₂, and small entries were far rougher."}, "notes": ["The electrons' response keeps r²SCAN's own gap, which is about 5.0 eV on its k-mesh, though a mesh can miss the band edges. The electrons' part of r doesn't rest on the vibrations, and is given for its own best directions.", "The remaining notes are on the crystal's structure and ground state.", "The gap in r²SCAN is typically 20 to 30% too narrow, by our tests."], "caution": "Some of these results are doubtful; see the notes after them.", "values": {"largest_r_pm_per_V": null, "largest_n3r_pm_per_V": null, "largest_n3r_over_the_permittivity_along_the_field_pm_per_V": null, "largest_electrons_part_pm_per_V": 0.16, "refractive_indices_for_light_polarised": {"across c": 1.677, "along c": 1.711}}, "structure": {"cell": {"a": 10.732, "c": 7.048}, "sites": [["Ba", "6c", 0.1409, 0.8591, 0], ["Sr", "2b", "1/3", "2/3", 0.2306], ["Sr", "6c", 0.4642, 0.5358, 0.6581], ["B", "6c", 0.1889, 0.8111, 0.4383], ["O", "6c", 0.1657, 0.8343, 0.6241], ["O", "12d", 0.0906, 0.402, 0.3444], ["F", "2a", 0, 0, 0.3993], ["F", "2b", "1/3", "2/3", 0.579], ["F", "6c", 0.4223, 0.5777, -0.0169]], "relaxed_in": "r²SCAN", "starting_structure": "a measured one from the Crystallography Open Database"}, "ground_state": {"method": "r²SCAN", "program": "dft", "energy_above_hull_meV_per_atom": 0, "magnetic_order": "none"}, "notes_on_the_results": {"notes": ["No r is given. A vibration at Γ is imaginary, at 93i cm⁻¹, so in r²SCAN the crystal would distort, unless zero-point motion or heat holds it. The ions' response is given only at a minimum. That vibration's kinetic energy is 73% F and 21% O. Moving the atoms along the vibration at 93i cm⁻¹ would lower the space group to P6_3.", "The remaining notes are on the crystal's structure and ground state.", "The crystal's relaxation moved far from the starting structure."]}, "run_times": {"this_property": ["r²SCAN DFPT Raman tensors and χ⁽²⁾ with their ground state (48 atoms, 12 k-points, further k-points of its own for the field's response): 4.4 min on 16 vCPUs (Intel Xeon).", "r²SCAN DFPT Γ-point phonons, permittivity and Born charges with their ground state (48 atoms, 36 k-points, further k-points of its own for the field's response): 7.5 min on 16 vCPUs (AMD EPYC).", "Together these used 3.2 vCPU-hours."]}}